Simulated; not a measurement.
{"formula": "MoFe2", "space_group": "P6_3/mmc", "property": "orbital make-up of the electronic states", "method": {"name": "r²SCAN, with Löwdin's projections of the states", "program": "our DFT code", "known_error": "In our tests on 61 crystals, our DFT code and VASP agreed within 0.05 eV on a centre and 1 point on a share nine times in ten, but another choice of orbitals often changes a share by 10 to 60% of itself, and typically moves a centre by 0.1 eV, or by 0.3 for an early metal's d and 0.7 for a metal's p."}, "notes": ["Our DFT code projects the states on free atoms' orbitals, made orthogonal by Löwdin's method, and our own script averages over energy, so counts and shares are approximate.", "A shell's centre is the mean energy of the middle 80% of its filled states, over all its element's atoms, and its marks are the means around their 10% and 90% points. Its count includes its share of the bonds, so a formally empty shell has one too.", "Energies are from the Fermi level, and states are counted down to −12 eV, or −17 for Mo 4d. A shell may have gaps between its marks, so its centre is a mean and needn't be a level. Weight in a distant band can pull a mark far out, and the centre too.", "Densities of states are of both spins, and are converged to about 5%, except beside narrow peaks and in dips. Those at the Fermi level are averaged over about 0.1 eV, so beside a steep edge they take in its tail.", "The rest of the states lies in shells that aren't named, such as most elements' outer s, or in no orbital, as between the atoms. Most metals' empty p shells aren't projected on, so their neighbours' counts and shares take in part of that weight.", "The remaining notes are on the crystal's structure and ground state.", "r²SCAN puts the magnetic metals Cr, Fe and Co too low in energy beside many of their compounds, so one that has been made can seem unstable, most of all where that element is among its competing phases.", "r²SCAN can give a metal moments that are too large, or that the real one lacks, and can choose the wrong order."], "values": {"filled_shells": {"Mo 4d": {"electrons_per_atom": 5.4, "centre_eV": -2.4, "lower_mark_eV": -4.7, "upper_mark_eV": -0.6}, "Fe 3d": {"electrons_per_atom": 6.7, "centre_eV": -2.79, "lower_mark_eV": -4.8, "upper_mark_eV": -0.9}}, "states_at_the_fermi_level_per_eV_per_atom": 0.7, "mean_states_per_eV_per_atom_in_ranges_from_the_fermi_level": {"−1.5 to 0 eV": 1.15, "−0.3 to 0 eV": 0.59, "0 to 0.3 eV": 0.94, "0 to 1.5 eV": 0.81}, "shares_at_the_fermi_level_percent": {"Fe 3d": 51, "Mo 4d": 40, "the rest": 9}, "states_at_the_fermi_level_per_eV_per_atom_of_its_element": {"Mo 4d": 0.83, "Fe 3d": 0.53}}, "structure": {"cell": {"a": 4.804, "c": 7.828}, "sites": [["Mo", "4f", "1/3", "2/3", 0.0607], ["Fe", "2a", 0, 0, 0], ["Fe", "6h", 0.8304, 0.6608, 0.25]], "relaxed_in": "r²SCAN", "starting_structure": "a calculated one from the Materials Project"}, "ground_state": {"method": "r²SCAN", "program": "our DFT code", "energy_above_hull_meV_per_atom": 141, "magnetic_order": "ferromagnetic"}, "notes_on_the_results": {"notes": ["Within 1.5 eV of the Fermi level the density of states, per eV and atom and averaged over about 0.1 eV, is highest (1.82) at −1.30 eV. Within 1.5 eV of the Fermi level it is lowest (0.44) at +1.10 eV."]}, "run_times": {"this_property": ["Our DFT code, r²SCAN single point with density of states (12 atoms, 405 k-points, 2,304-point k-mesh for the density of states, spin-polarised): 37 s on 16 vCPUs (AMD EPYC)."]}}